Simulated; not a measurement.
{"formula": "InSb2S4I", "space_group": "C2/m", "property": "effective masses", "method": {"name": "r²SCAN+rVV10 without spin–orbit coupling or phonons, as the bare bands' conductivity masses, averaged over each edge's carriers at 300 K", "program": "The DFT code and BoltzTraP2 26.3.1", "known_error": "In our tests against HSE06 with spin–orbit coupling, r²SCAN's mean masses were 8% off for the electrons of 12 semiconductors and 13% off for the holes of nine, which were mostly too light."}, "notes": ["A carrier's mass is the harmonic mean over directions.", "The distance to the next band is the least at one k-point, among the states within 0.1 eV of the edge.", "Spin–orbit coupling on its heavy atoms can change the masses markedly.", "Coordinates of k are in the reciprocal axes of the conventional cell.", "The remaining notes are on the crystal's structure and ground state.", "Without spin–orbit coupling, a narrow gap in r²SCAN+rVV10 of a compound of Sb, Te, Hg or Tl can be too wide as well as too narrow.", "With spin–orbit coupling a gap in r²SCAN+rVV10 is usually too narrow, so it needn't be nearer the real one than the gap without."], "values": {"electron_mass_mₑ": 0.35, "electron_masses_by_direction_mₑ": {"along b": 0.19, "at 6° from a": 0.43, "at 6° from the normal to the ab plane": 0.84}, "electron_mass_within_layers_mₑ": 0.29, "electron_density_of_states_mass_mₑ": 0.63, "effective_density_of_conduction_states_at_300_K_per_cm3": 1.2e+19, "conduction_bottom_at": "near k = (0.34, 0, −0.37)", "distance_to_the_next_conduction_band_eV": 0.4, "hole_mass_mₑ": 1.1, "hole_masses_by_direction_mₑ": {"along b": 0.43, "at 11° from a": 3.2, "at 11° from the normal to the ab plane": 6.8}, "hole_mass_within_layers_mₑ": 0.77, "hole_density_of_states_mass_mₑ": 2.2, "effective_density_of_valence_states_at_300_K_per_cm3": 8.3e+19, "valence_top_at": "zone-boundary point k = (1, 0, −0.5)", "distance_to_the_next_valence_band_eV": 0.14}, "structure": {"cell": {"a": 12.59, "b": 3.851, "c": 9.307, "beta": 115.44}, "sites": [["In", "2a", 0, 0, 0], ["Sb", "4i", 0.217, 0, 0.7641], ["S", "4i", 0.1665, 0, 0.2903], ["S", "4i", 0.3781, 0, 0.0545], ["I", "2d", 0, 0.5, 0.5]], "relaxed_in": "r²SCAN+rVV10", "starting_structure": "a calculated one, made by putting other elements into a structure from the Materials Project or the Crystallography Open Database and relaxing it with the learned potential PET-OMat"}, "ground_state": {"method": "r²SCAN+rVV10", "program": "dft", "energy_above_hull_meV_per_atom": 35, "magnetic_order": "none"}, "run_times": {"this_property": ["r²SCAN+rVV10 single point with band energies, 5 runs (8 atoms, 54 k-points): from 7 s (bands at 251 k-points) to 16 s (bands at 320 k-points) on 16 vCPUs (Intel Xeon), summing to 61 s.", "r²SCAN+rVV10 single point with band energies (8 atoms, 54 k-points, bands at 1 k-point): 9 s on 4 vCPUs (Intel Xeon).", "BoltzTraP2, band interpolation and Boltzmann transport (8 atoms, 4 bands, 573 irreducible k-points): 6 s on 4 vCPUs (AMD EPYC).", "Together these used 17 vCPU-minutes."]}}